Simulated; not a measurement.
{"formula": "Sc2Pt3CuSi4", "space_group": "P-4m2", "property": "electric field gradients and quadrupole couplings", "method": {"name": "r²SCAN", "program": "dft", "known_error": "These runs use's own PAW data, which differ from the ground state's."}, "notes": ["The gradients are for atoms at rest. Vzz is the tensor's principal value of largest size. A coupling is the size of eQVzz/h, for the isotope's tabulated quadrupole moment Q (Stone, IAEA, INDC(NDS)-0833, 2021). A site's number counts its element's sites in the structure's order.", "Spin–orbit coupling is left out, which can move the gradients at and beside Pt. In our tests it moved some heavy elements' by next to nothing, and Bi's in Bi₂Se₃ by over half."], "caution": "Some of these results are doubtful; see the notes after them.", "values": {"sites": {"Sc": {"Vzz_1e21_V_per_m2": 2.14, "asymmetry": 0.1, "isotope": "45Sc", "quadrupole_coupling_size_MHz": 11.4, "highest_NQR_line_MHz": 2.44}, "Pt1": {"Vzz_1e21_V_per_m2": -14.3, "asymmetry": 0.0, "Vzz_axis": "along c"}, "Pt2": {"Vzz_1e21_V_per_m2": -13.2, "asymmetry": 0.02, "Vzz_axis": "along c (towards a neighbouring Si)"}, "Cu": {"Vzz_1e21_V_per_m2": 0.78, "asymmetry": 0.0, "isotope": "63Cu", "quadrupole_coupling_size_MHz": 4.14, "highest_NQR_line_MHz": 2.07}, "Si1": {"Vzz_1e21_V_per_m2": -1.81, "asymmetry": 0.0}, "Si2": {"Vzz_1e21_V_per_m2": -1.7, "asymmetry": 0.0}, "Si3": {"Vzz_1e21_V_per_m2": 0.82, "asymmetry": 0.51}}}, "structure": {"cell": {"a": 3.9, "c": 10.433}, "sites": [["Sc", "2g", 0, 0.5, 0.2306], ["Pt", "1a", 0, 0, 0], ["Pt", "2g", 0, 0.5, 0.6368], ["Cu", "1b", 0.5, 0.5, 0], ["Si", "1c", 0.5, 0.5, 0.5], ["Si", "1d", 0, 0, 0.5], ["Si", "2g", 0, 0.5, 0.8623]], "relaxed_in": "r²SCAN", "starting_structure": "a calculated one from the Alexandria database"}, "ground_state": {"method": "r²SCAN", "program": "dft", "energy_above_hull_meV_per_atom": 2, "magnetic_order": "none"}, "notes_on_the_results": {"notes": ["By Löwdin's projections in the DFT code, Pt1's d orbitals hold 9.02 electrons, and dxy + dx²−y² − (dxz + dyz)/2 − dz² is +0.03, with z along the axis of Vzz; Pt2's d orbitals hold 8.96 electrons, and dxy + dx²−y² − (dxz + dyz)/2 − dz² is +0.03, with z along the axis of Vzz. These counts move charge from anions to cations, so they compare only between sites with like neighbours, and to about 0.03 electron. A positive imbalance makes Vzz more positive, but uneven p orbitals, which aren't counted, often outweigh it.", "The gradient at Pt1 and Pt2 is what is left of large parts that cancel.", "At Sc, Cu, Si1, Si2 and Si3, a coarser mesh of k-points may change the gradient by up to a quarter, or by 0.04 × 10²¹ V/m² where it is small.", "We haven't compared a gradient at Pt1 and Pt2 with measurement, so the known error doesn't cover it."]}, "run_times": {"this_property": ["r²SCAN single point with electric field gradients (10 atoms, 2,420 k-points): 2.4 min on 4 vCPUs (Intel Xeon).", "r²SCAN single point with electric field gradients on a coarser k-mesh as a check (10 atoms, 1,152 k-points): 72 s on 4 vCPUs (Intel Xeon).", "r²SCAN single point (10 atoms, 588 k-points): 30 s on 4 vCPUs (AMD EPYC).", "Together these used 16 vCPU-minutes."]}}